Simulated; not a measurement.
{"formula": "BaAu2SnSe3S", "space_group": "P1", "property": "Seebeck coefficient against doping and temperature", "of": {"carriers": "holes"}, "method": {"name": "Boltzmann equation at a constant relaxation time, on HSE06's bands with spin–orbit coupling, as our own script fitted them to its levels and r²SCAN's", "program": "The DFT code and BoltzTraP2 26.3.1", "known_error": "In our tests on 16 doped crystals with gaps under 1 eV in r²SCAN, it missed 66 measured coefficients by 20 μV/K in the median, and nine in ten by under 70."}, "notes": ["Each mass is that of one parabolic band with as many holes and the same conductivity or Seebeck coefficient.", "The values without an axis are for grains of all orientations side by side. In so low a symmetry the axes are the conductivity's principal ones, which are found anew at each doping and temperature.", "While one sign of carrier conducts, the coefficient depends on how the relaxation time changes with energy, and not on its length. The second set of values has scattering in proportion to the density of states, which in doped crystals missed measurements by more, nearly always falling short, and sometimes had the wrong sign.", "The highest power factor is sought among the dopings of 10¹⁷ to 10²¹ per cm³ that give the coefficient the carriers' own sign, and leave the Fermi level within 0.5 eV of the gap.", "Doping only moves the Fermi level in the static crystal's bands, which is crude at 10²¹ per cm³. Phonon drag and polarons are left out, and whether the crystal can be so doped or so heated isn't calculated."], "caution": "Some of these results are doubtful; see the notes after them.", "structure": {"cell": {"a": 6.632, "b": 6.685, "c": 6.706, "alpha": 103.27, "beta": 119.15, "gamma": 106.07}, "sites": [["Ba", "1a", 0, 0, 0], ["Au", "1a", 0.4979, 0.6773, 0.1761], ["Au", "1a", 0.5022, 0.3133, 0.837], ["Sn", "1a", 0.9932, 0.4906, 0.4942], ["Se", "1a", 0.0248, 0.4917, 0.8902], ["Se", "1a", 0.3996, 0.4912, 0.5414], ["Se", "1a", 0.9714, 0.8594, 0.4651], ["S", "1a", 0.6154, 0.1457, 0.1185]], "relaxed_in": "r²SCAN+rVV10", "starting_structure": "a calculated one from the Open Quantum Materials Database"}, "values": {"net_doping_per_cm3": [1e+18, 1e+19, 1e+20, 1e+21], "seebeck_coefficient_microvolt_per_K": {"300 K": [422, 229, 75, null], "600 K": [509, 312, 133, null], "900 K": [560, 363, 176, null]}, "seebeck_coefficient_with_scattering_by_density_of_states_microvolt_per_K": {"300 K": [381, 189, 48, null], "600 K": [462, 266, 93, null], "900 K": [509, 312, 127, null]}, "seebeck_coefficient_by_axis_microvolt_per_K": {"best conducting": {"300 K": [424, 230, 74, null], "600 K": [508, 311, 131, null], "900 K": [557, 360, 172, null]}, "second": {"300 K": [416, 223, 72, null], "600 K": [502, 306, 128, null], "900 K": [553, 356, 170, null]}, "third": {"300 K": [436, 242, 87, null], "600 K": [528, 332, 151, null], "900 K": [583, 387, 199, null]}}, "conductivity_over_relaxation_time_1e18_per_ohm_m_s": {"300 K": [0.056, 0.56, 5.4, null], "600 K": [0.054, 0.54, 5.2, null], "900 K": [0.051, 0.51, 4.9, null]}, "conductivity_over_relaxation_time_by_axis_1e18_per_ohm_m_s": {"best conducting": {"300 K": [0.092, 0.92, 8.9, null], "600 K": [0.089, 0.89, 8.5, null], "900 K": [0.084, 0.84, 7.9, null]}, "second": {"300 K": [0.056, 0.55, 5.0, null], "600 K": [0.051, 0.51, 4.7, null], "900 K": [0.047, 0.47, 4.4, null]}, "third": {"300 K": [0.019, 0.2, 2.2, null], "600 K": [0.021, 0.22, 2.3, null], "900 K": [0.022, 0.23, 2.3, null]}}, "undoped_seebeck_coefficient_microvolt_per_K": {"600 K": -19, "900 K": 122}, "undoped_seebeck_coefficient_with_scattering_by_density_of_states_microvolt_per_K": {"600 K": -88, "900 K": 206}, "undoped_seebeck_coefficient_by_axis_microvolt_per_K": {"best conducting": {"600 K": 407, "900 K": 407}, "second": {"600 K": -524, "900 K": 128}, "third": {"600 K": -112, "900 K": -332}}, "undoped_conductivity_over_relaxation_time_1e18_per_ohm_m_s": {"600 K": 1.2e-05, "900 K": 0.0015}, "undoped_conductivity_over_relaxation_time_by_axis_1e18_per_ohm_m_s": {"best conducting": {"600 K": 1.5e-05, "900 K": 0.002}, "second": {"600 K": 1.1e-05, "900 K": 0.0013}, "third": {"600 K": 1e-05, "900 K": 0.0013}}, "undoped_carriers_of_each_sign_per_cm3": {"600 K": 110000000000000.0, "900 K": 1.7e+16}, "fermi_level_below_the_valence_band_top_eV": {"300 K": [-0.06, 0.0, 0.13, null], "600 K": [-0.18, -0.05, 0.11, null], "900 K": [-0.32, -0.14, 0.08, null]}, "conductivity_mass_in_electron_masses": {"300 K": [0.51, 0.51, 0.52, null], "600 K": [0.52, 0.52, 0.55, null], "900 K": [0.55, 0.55, 0.58, null]}, "seebeck_mass_in_electron_masses": {"300 K": [0.58, 0.57, 0.56, null], "600 K": [0.56, 0.56, 0.56, null], "900 K": [0.56, 0.56, 0.56, null]}, "highest_power_factor_over_relaxation_time_1e10_W_per_m_K2_s": {"300 K": 3.6, "600 K": 9.2, "900 K": 15}, "doping_at_that_power_factor_per_cm3": {"300 K": 3e+19, "600 K": 9e+19, "900 K": 1e+20}, "seebeck_coefficient_at_that_power_factor_microvolt_per_K": {"300 K": 137, "600 K": 144, "900 K": 151}, "gap_of_these_bands_eV": 1.29}, "ground_state": {"method": "r²SCAN+rVV10", "program": "dft", "energy_above_hull_meV_per_atom": 27, "magnetic_order": "none"}, "notes_on_the_results": {"notes": ["The bands are r²SCAN's, corrected by a fit to HSE06's own levels at 44 k-points. Near the edges the fit misses a point that is left out of it by about 4 meV, on average.", "The bands have a gap of 1.29 eV, against a gap of 0.89 eV in r²SCAN with spin–orbit coupling.", "Within 0.3 eV of their top, the valence bands have maxima at the zone-boundary point k = (−0.5, 0.5, 0.5) (one valley). Here k is in the reciprocal axes of the conventional cell. Valleys with a barrier of under 15 meV between them count as one. Where two bands cross, the interpolation can make the crossing look like a valley.", "The sums count the calculated bands' states within 1.2 eV of the band edges, with BoltzTraP2's limit on the Fermi function's argument (fd._FD_XMAX) set to 60. For the second set, our script finds the mean squared velocity at each energy in bins of 0.005 meV, on up to eight randomly shifted k-meshes.", "BoltzTraP2 interpolated the bands from 360 k-points that symmetry leaves distinct, and misses further points near the edges by about 1 meV. As a check, the sums were repeated with those further points in the interpolation, with other random shifts. That changes the given tables of Seebeck coefficients and conductivities by 10% or less, with a coefficient's size taken as at least 86 μV/K and at most 500.", "The undoped values hang on the gap, and the coefficient above all on the assumption that electrons and holes have the same relaxation time. At 600 and 900 K they hold only for a perfect crystal, since a real one's defects can outnumber so few carriers. At 300 K so few carriers cross the gap that they aren't given.", "A null Seebeck coefficient at one doping is where the Fermi level would lie over 0.5 eV beyond the gap, which wasn't calculated.", "The remaining notes are on the crystal's structure and ground state.", "At its size, the gap in r²SCAN+rVV10 is typically 20 to 40% too narrow, by our tests, and can be under half the real one."]}, "run_times": {"this_property": ["r²SCAN single point (8 atoms, 4×4×4 k-mesh): 18 s on 4 vCPUs (AMD EPYC).", "r²SCAN single point (8 atoms, 6×6×6 k-mesh): 17 s on 16 vCPUs (AMD EPYC).", "r²SCAN single point with band energies (8 atoms, 5×5×5 k-mesh, bands at 260 k-points): 22 s on 16 vCPUs (AMD EPYC).", "r²SCAN single point with band energies (8 atoms, 5×5×5 k-mesh, bands at 14 k-points): 41 s on 4 vCPUs (AMD EPYC).", "r²SCAN+SOC single point with band energies, 6 runs (8 atoms, 120 k-points): from 35 s (bands at 14 k-points) to 79 s (bands at 74 k-points) on 16 vCPUs (AMD EPYC), summing to 6.0 min.", "Gaussian-process model of a hybrid's correction to the bands, 3 runs: 1 s each on 4 vCPUs (Intel Xeon), summing to 3 s.", "HSE06+SOC single point with band energies, 2 runs (8 atoms, 3×3×3 k-mesh, light settings): 2.7 min (bands at 18 k-points) and 2.9 min (bands at 12 k-points) on 16 vCPUs (AMD EPYC).", "BoltzTraP2, band interpolation and Boltzmann transport, 2 runs (8 atoms, 8 bands): 26 s (360 irreducible k-points) and 27 s (396 irreducible k-points) on 4 vCPUs (Intel Xeon).", "BoltzTraP2, band interpolation and search for valleys (8 atoms, 8 bands, 360 irreducible k-points): 5 s on 4 vCPUs (Intel Xeon).", "Together these used 3.4 vCPU-hours."]}}